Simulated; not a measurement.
{"formula": "Mg3ZnO4", "space_group": "P4/mmm", "property": "point defect", "of": {"defect": "Mg vacancy", "site": ["Mg", "2h", 0.5, 0.5, 0.2505]}, "method": {"name": "r²SCAN supercell at one k-point, searched from several starting structures in PBEsol, corrected for its size, and set against HSE06's band edges", "program": "VASP 6.6.1, with our DFT code for the band edges and the permittivity, and pydefect 0.10.1 for the correction", "known_error": "This sort of defect wasn't checked systematically, but donors' levels deeper than 0.1 eV were 0.4 eV from measured ones on average, and anion vacancies' 0.6 eV, and localised holes were up to 0.8 eV too deep; formation energies were 0.5 eV off for Schottky and Frenkel pairs, nearly all in halides, and a like calculation of neutral oxygen vacancies was 0.8 eV off."}, "notes": ["At a charge of 0 or above, the vacancy's holes can bond the anions around it in many ways. So further starting structures brought those anions together, or moved one towards the empty site. The most promising new structures, if any, were also relaxed in r²SCAN, and count where it finds them clearly lower. A still lower one isn't ruled out.", "The remaining notes are on the crystal's structure and ground state.", "The gap in r²SCAN is typically 20 to 30% too narrow, by our tests."], "caution": "Some of these results are doubtful; see the notes after them.", "values": {"host_band_gap_eV": 4.52, "stable_charges": [0, -1, -2], "further_charges_may_be_stable": true, "transition_levels": [{"charges": "0/-1", "above_valence_band_eV": null, "below_conduction_band_eV": null}, {"charges": "-1/-2", "above_valence_band_eV": 0.79, "below_conduction_band_eV": 3.74, "kind": "hole localised at the defect"}], "formation_energy_with_fermi_level_at_valence_band_top_eV": {"+2": 4.61, "0": null, "-1": 4.4, "-2": 5.19}, "formation_energy_with_fermi_level_in_mid_gap_eV": 0.66, "growth_for_these_energies": {"favours_the_defect": "most", "chemical_potentials_from_elements_at_0_K_eV": {"Mg": -4.85}, "in_equilibrium_with": ["the phases into which the crystal would decompose, in its place", "O₂ gas at 1000 K and 1 bar", "solid MgO from the Materials Project"]}, "opposite_growth": {"chemical_potentials_from_elements_at_0_K_eV": {"Mg": -2.67}, "in_equilibrium_with": ["the phases into which the crystal would decompose, in its place", "elemental Zn", "solid MgO from the Materials Project", "solid ZnO from the Materials Project"], "adds_to_formation_energy_eV": 2.17}, "unpaired_electrons": {"-1": 1, "-2": 0}}, "structure": {"cell": {"a": 2.987, "c": 8.439}, "sites": [["Mg", "1a", 0, 0, 0], ["Mg", "2h", 0.5, 0.5, 0.2505], ["Zn", "1b", 0, 0, 0.5], ["O", "1c", 0.5, 0.5, 0], ["O", "1d", 0.5, 0.5, 0.5], ["O", "2g", 0, 0, 0.2476]], "relaxed_in": "r²SCAN", "starting_structure": "a calculated one from the Alexandria database"}, "ground_state": {"method": "r²SCAN", "program": "our DFT code", "energy_above_hull_meV_per_atom": 24, "magnetic_order": "none"}, "notes_on_the_results": {"notes": ["Charges from +2 to −2 were calculated, in a supercell of 96 atoms whose images lie 10.3 Å apart. There, at one mean-value k-point, away from Γ, VASP relaxed 32 defect structures with PBEsol, and then, with r²SCAN, the best at each charge that the defect held. A relaxation stops, often at its first step in the second functional, once it is predicted to gain under 4 meV more in the first or 8 meV in the second, and that gain is counted. One that runs out of steps may have up to 50 meV left. The size correction (after Kumagai and Oba) uses a static permittivity of 11.9 to 12.4 by axis. Of two sites it is on the one that is lowest at a charge of −2, by 0.10 eV in PBEsol. Its other charges were started only there, and on another site its levels may differ.", "Aligned by the mean electrostatic potential, HSE06's valence-band top lies 1.00 eV below r²SCAN's, and its conduction-band bottom 0.18 eV above r²SCAN's, whose gap is 3.35 eV with the supercell's settings. Unless it is said below, a deep level stays put while those edges move, so its depth changes by that edge's shift.", "The level (0/−1) isn't given: a further hole may well be held like the one before it, but this method can't show how deeply. At the level (−1/−2) the hole is localised on and around one Zn (one with 6 O neighbours). Its energy is taken from the orbital that it empties, in the distorted cell with that orbital filled, since r²SCAN would spread it out, and moves with the valence-band top from r²SCAN to HSE06. In our tests holes that spread this far over their neighbours came out 0.2 to 0.3 eV too deep in a cell of the usual size. It isn't known whether the defect can turn positive.", "At a charge of −2, its 6 nearest O (at first 2.11 Å away) move about 0.15 Å outwards. At a charge of −1 the defect has the localised hole. 27% of its orbital is on one Zn, with 50% in all on four O nearby. The Zn's 6 bonds to O, of 2.04 to 2.25 Å, shorten by between 0.02 and 0.17 Å.", "At a charge of +2 it or the atoms near it can rearrange, but the best such structure that was found misses being stable by 0.29 eV where it comes nearest: one O atom nearby moves 1.9 Å, into the empty site, and then has 2 O at 1.51 Å.", "These energies put the crystal 24 meV per atom above its competing phases of other formulas, which is within the functional's error, so it is taken as level with them, which narrows the chemical potentials' range or fixes them.", "The following capture's numbers are only for information, and aren't settled, since the carrier is loosely trapped, and in GaN such a one's emission came out 0.8 eV too low. At a charge of −1 the defect can capture an electron from the conduction-band bottom, which frees 3.74 eV. The atoms then move, by 1.2 amu^½ Å in mass-weighted distance, and give 0.79 eV to phonons, so the emission peaks at 2.95 eV. Of that relaxation, 0.39 eV is the correction for the cell's size, mostly for the ions' polarisation beyond it. The motion and its forces are only those within the cell. By the forces that set off that motion, the phonons' mean energy is 68 meV, and so the Huang–Rhys factor is 12. That makes the band 0.54 eV wide at half its height in the cold, and 0.59 eV at 300 K. The two states' parabolas cross 2.8 eV up, which is the classical barrier to capture without light. Any error in HSE06's gap passes into these energies.", "These further numbers aren't settled. By r²SCAN's own states, at +2, +1, 0 and −2, without the trapped one, (+1/−2) lies 0.15 eV above the valence-band top.", "By this method a hole also traps itself in the perfect crystal, by perhaps 0.16 eV, so no more than the rest of its depth binds it to the defect.", "These numbers aren't settled, and are only for information. With the Fermi level at the valence-band top, the formation energy came out at 4.32 eV or less at a charge of 0. A bound isn't a run's energy, but that of the next charge with a weakly bound carrier added.", "With the Fermi level at the valence-band top, the formation energy is 4.73 eV at a charge of +1. By these runs that charge is never stable, and in a larger cell the defect may not keep it.", "O₂ is taken as no richer than at 1000 K and 1 bar, and all else is at 0 K. With the Fermi level less than 1.93 eV below the conduction-band bottom its energy is below zero, so it would form until it had pushed the Fermi level back.", "Only the nearest neighbours are listed, so longer bonds may be left out. HSE06 often makes so wide a gap too narrow, by a few tenths of an eV or, in the widest, by over 2 eV, so levels may lie further from one edge or both than is given, and one just inside the true gap may be missed. The edges' error also passes into the formation energies of charged states, and of those with a shallow or localised carrier.", "Another form of this crystal is 2 meV per atom lower, so this one may be unstable to a distortion that this supercell can't hold."]}, "run_times": {"this_property": ["Our DFT code, r²SCAN single point (8 atoms, 128 k-points): 5 s on 4 vCPUs (AMD EPYC).", "Our DFT code, HSE06 single point with band energies (8 atoms, 147 k-points, bands at 3 k-points): 23 s on 16 vCPUs (AMD EPYC).", "Our DFT code, r²SCAN single point with band energies (8 atoms, 288 k-points, bands at 4 k-points): 7 s on 4 vCPUs (AMD EPYC).", "Our DFT code, r²SCAN DFPT Γ-point phonons, permittivity and Born charges with their ground state (8 atoms, 128 k-points, further k-points of its own for the field's response): 21 s on 4 vCPUs (AMD EPYC).", "pydefect, finite-size charge corrections, 29 runs: 2 to 5 s each on 4 vCPUs, summing to 81 s.", "Its runs, timed or not, include those on the perfect crystal, and any on an element, but not those behind its hull of competing phases."]}}